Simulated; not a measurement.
{"formula": "ZrPd4Al3", "space_group": "R-3m", "property": "plasma frequency and Fermi velocity", "method": {"name": "r²SCAN", "program": "The DFT code and BoltzTraP2 26.3.1", "known_error": "In our tests on 28 metals, its plasma frequencies missed the measured ones by 13% in the median and were mostly too high, most of all in the magnets Fe and FeSn, at 1.7 and 2.6 times the measured."}, "notes": ["BoltzTraP2 interpolated the bands from 1248 irreducible k-points. The sums over the Fermi surface are at 300 K, without spin–orbit coupling. The plasma frequency is Drude's, unscreened. All electrons are taken to have one mean free path λ, which isn't calculated. Correlations that make electrons heavier are left out."], "values": {"plasma_frequency_eV": 5.24, "rms_fermi_velocity_1e5_m_per_s": 5.56, "resistivity_times_mean_free_path_1e-16_ohm_m2": 10.6, "lowest_plasma_frequency_eV": 4.97, "highest_plasma_frequency_eV": 5.36, "resistivity_times_mean_free_path_along_best_axis_1e-16_ohm_m2": 10.4, "resistivity_times_mean_free_path_along_worst_axis_1e-16_ohm_m2": 11.1}, "structure": {"cell": {"a": 4.3, "c": 23.39}, "sites": [["Zr", "3a", 0, 0, 0], ["Pd", "6c", 0, 0, 0.1303], ["Pd", "6c", 0, 0, 0.3941], ["Al", "3b", 0, 0, 0.5], ["Al", "6c", 0, 0, 0.2477]], "relaxed_in": "r²SCAN", "starting_structure": "a calculated one from the Alexandria database"}, "ground_state": {"method": "r²SCAN", "program": "dft", "energy_above_hull_meV_per_atom": 68, "magnetic_order": "none"}, "notes_on_the_results": {"notes": ["The plasma frequency is 5.36 eV in the ab plane and 4.97 along c, with a root mean square of 5.24. On their own k-mesh, these sums have 0.53 states per eV and atom at the Fermi level.", "The resistivity times λ is 10.4 × 10⁻¹⁶ Ω m² in the ab plane and 11.1 along c, with a harmonic mean of 10.6."]}, "run_times": {"this_property": ["r²SCAN single point with band energies, 2 runs (8 atoms, 392 k-points): 13 s (bands at 80 k-points) and 16 s (bands at 169 k-points) on 4 vCPUs (AMD EPYC).", "r²SCAN single point with band energies, 5 runs (8 atoms, 392 k-points): from 9 s (bands at 320 k-points) to 18 s (bands at 1,248 k-points) on 16 vCPUs (AMD EPYC), summing to 57 s.", "BoltzTraP2, band interpolation and Boltzmann transport, 4 runs (8 atoms, 6 bands): from 6 s (80 irreducible k-points) to 15 s (1,248 irreducible k-points) on 4 vCPUs (AMD EPYC), summing to 37 s.", "Together these used 20 vCPU-minutes."]}}